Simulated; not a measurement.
{"formula": "Cs2Pb2BrCl5", "space_group": "Amm2", "property": "spin–orbit splittings at the band edges", "method": {"name": "r²SCAN with spin–orbit coupling", "program": "dft", "known_error": "In our tests on 11 semiconductors with no atom heavier than tellurium, r²SCAN's split-off energies were typically 5% under the measured ones (in Carrier and Wei, arXiv:cond-mat/0403409), while its gaps are usually too narrow, and its spin splittings have had only one test against measurement (Sakano et al., arXiv:1205.3005)."}, "notes": ["The bands, and so the gap, were made self-consistent with spin–orbit coupling, with no atom moved.", "Coordinates of k are in the reciprocal axes of the conventional cell.", "The remaining notes are on the crystal's structure and ground state.", "Without spin–orbit coupling, the gap in r²SCAN+rVV10 of a halide of Tl or Pb is typically about 10% too narrow.", "With spin–orbit coupling a gap in r²SCAN+rVV10 is usually too narrow, so it needn't be nearer the real one than the gap without."], "caution": "Some of these results are doubtful; see the notes after them.", "structure": {"cell": {"a": 5.72, "b": 11.3, "c": 11.01}, "sites": [["Cs", "2a", 0, 0, 0], ["Cs", "2a", 0, 0, 0.4837], ["Pb", "4e", 0.5, 0.2416, 0.7277], ["Br", "2b", 0.5, 0, 0.2799], ["Cl", "2b", 0.5, 0, 0.6611], ["Cl", "4d", 0, 0.2419, 0.7267], ["Cl", "4e", 0.5, 0.1876, 0.9783]], "relaxed_in": "r²SCAN+rVV10", "starting_structure": "a calculated one, made by putting other elements into a structure from the Materials Project or the Crystallography Open Database and relaxing it with the learned potential PET-OMat"}, "values": {"r²SCAN_gap_without_the_coupling_eV": 2.55, "r²SCAN_gap_with_the_coupling_eV": 1.43, "valence_top_at": "zone-boundary point k = (0.5, 0, 0)", "conduction_bottom_at": "near k = (0.5, 0.04, 0)", "valence_spin_splitting_meV": 0, "valence_spin_splitting_coefficient_α_eV_Å": 0.08, "conduction_spin_splitting_meV": 23, "conduction_spin_splitting_coefficient_α_eV_Å": 0.51}, "ground_state": {"method": "r²SCAN+rVV10", "program": "dft", "energy_above_hull_meV_per_atom": 18, "magnetic_order": "none"}, "notes_on_the_results": {"notes": ["r²SCAN's gap with the coupling, 1.43 eV, is well under HSE06's, 2.88, which can make the spin splittings many times too large.", "Without the coupling, the conduction edge at the zone-boundary point k = (0.5, 0, 0) has three levels within 231 meV. With it, the second pair of levels there lies 1.32 eV higher than the first, and the third 1.71 eV higher. The closest fit to one threefold level has a split-off energy of 1.51 eV. That doesn't count as a value, since the fit misses one of the levels by 126 meV.", "Without the coupling, the valence edge isn't a threefold level that lies clear of the other bands, so it gets no split-off energy.", "Spins at the valence edge: the band's two branches lie within 1 meV of each other. Near the zone-boundary point k = (0.5, 0, 0) they part by 2αk, with a linear coefficient α of 0.08 eV Å across [0 0 1] and next to nothing along it. The spins circle round the point at right angles to k, in Rashba's pattern. Their component along any one axis makes up at most 53% of their squared length, with each direction of k weighted by its splitting squared. Rashba's pattern makes up 100% of the spins' squared length, with the same weights.", "Spins at the conduction edge: the band's two branches lie 23 meV apart. The edge lies 0.023 Å⁻¹ from the zone-boundary point k = (0.5, 0, 0), where time reversal makes them meet, and 3.1 meV lower than the band there. Near that point they part by 2αk, with a linear coefficient α of 0.51 eV Å along [0 1 0], 0.15 along [1 0 0], and next to nothing at right angles to both. The spins keep mostly to one axis, along [1 0 0]. Their component along it makes up 91% of their squared length, with each direction of k weighted by its splitting squared. Rashba's pattern makes up 78% of the spins' squared length, with the same weights."]}, "run_times": {"this_property": ["r²SCAN single point, 2 runs (10 atoms): 13 s (24 k-points) and 26 s (120 k-points) on 4 vCPUs (Intel Xeon).", "r²SCAN single point with band energies, 2 runs (10 atoms, 24 k-points): 16 s (bands at 10 k-points) and 40 s (bands at 50 k-points) on 4 vCPUs (Intel Xeon).", "r²SCAN+SOC single point with band energies (10 atoms, 24 k-points, with a search for the band edges over many further k-points): 27 s on 16 vCPUs (AMD EPYC).", "Together these used 14 vCPU-minutes."]}}